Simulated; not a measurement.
{"formula": "BaFe3As3", "space_group": "P2_1/m", "property": "relaxed structure and formation energy", "method": {"name": "r²SCAN", "program": "dft", "known_error": "On magnetic metals in our tests, it missed measured formation enthalpies by 0.08 eV per atom and volumes by 2% on average. Its competing phases and elements may have used any of our builds. Put on one zero, their energies agreed within 0.13 meV per atom in nine of ten, but about one magnetic run in fifty ended in another state."}, "notes": ["A learned potential took the relaxation's first steps, and DFT finished it. No distortion of lower symmetry was looked for, except any that an order of spins or orbitals brings, so the crystal may be unstable against one.", "The hull is built from a list of measured and predicted phases of these elements, in the same method. Most of those were relaxed by a learned potential and then loosely by DFT, which in a few left the potential's cell as it was.", "In our tests the cohesive energies of 22 transition metals missed by 0.4 eV per atom on average, and a compound carries its elements' errors in proportion.", "The states at the Fermi level are averaged over about 0.1 eV.", "A label such as Fe1 counts that element's sites, in the structure's order.", "The formation energy is relative to bcc Ba, ferromagnetic bcc Fe and black As (not its usual form).", "r²SCAN puts the magnetic metals Cr, Fe and Co too low in energy beside many of their compounds, so one that has been made can seem unstable, most of all where that element is among its competing phases. In our tests, the formation energies of CoSb, Co₂P, Zr₂Co, HfCo₂, FeGe, FeSi and Cr₃Si lay about 0.1 to 0.2 eV per atom above measured ones, but those of Pt's alloys with Cr or Fe (CrPt₃, FePt, FePt₃ and Fe₃Pt) lay about as far below.", "r²SCAN can give a metal moments that are too large, or that the real one lacks, and can choose the wrong order."], "caution": "Some of these results are doubtful; see the notes after them.", "values": {"formation_energy_eV_per_atom": -0.475, "energy_above_hull_meV_per_atom": 44, "cohesive_energy_eV_per_atom": 4.0, "band_gap_eV": 0.0, "states_at_fermi_level_per_eV_per_atom": 0.25, "unenhanced_sommerfeld_coefficient_mJ_per_K2_per_mol_of_atoms": 0.59, "density_g_per_cm3": 6.03, "volume_Å3_per_atom": 20.83, "magnetic_order": "ferromagnetic", "kind_of_order_is_decided_in_this_method": false, "net_moment_μB_per_formula_unit": 7.72, "dimensions_of_bonding": 3, "is_polar": false, "nearest_neighbours_Å": {"Fe–As": 2.34, "Fe–Fe": 2.47, "Ba–As": 3.38}, "neighbours": {"Ba": "9 As at 3.38 to 3.57 Å", "Fe1": "6 Fe at 2.47 to 2.62 Å and 4 As (2 at 2.51 and 2 at 2.66 Å)", "Fe2 and Fe3": "4 As at 2.34 to 2.46 Å and 5 Fe at 2.47 to 2.75 Å", "As1 and As2": "4 Fe at 2.42 to 2.51 Å and 3 Ba at 3.38 to 3.57 Å", "As3": "4 Fe (1 at 2.34, 1 at 2.38 and 2 at 2.66 Å) and 3 Ba (2 at 3.39 and 1 at 3.52 Å)"}, "shortest_distances_of_other_pairs_Å": {"Ba–Fe": 3.59}, "lowest_mixture_of_other_formulas": [{"formula": "BaFe2As2", "space_group": "I4/mmm", "share_of_atoms": 0.714, "formation_energy_eV_per_atom": -0.684, "structure_is_from": "the Materials Project"}, {"formula": "FeAs", "space_group": "Pnma", "share_of_atoms": 0.286, "formation_energy_eV_per_atom": -0.105, "structure_is_from": "the Materials Project"}], "energy_above_that_mixture_meV_per_atom": 44}, "structure": {"cell": {"a": 8.745, "b": 4.277, "c": 8.906, "beta": 118.91}, "sites": [["Ba", "2e", 0.1732, 0.25, 0.3276], ["Fe", "2e", 0.3872, 0.25, 0.0283], ["Fe", "2e", 0.4641, 0.25, 0.7927], ["Fe", "2e", 0.7089, 0.25, 0.1658], ["As", "2e", 0.155, 0.25, 0.7198], ["As", "2e", 0.5698, 0.25, 0.3493], ["As", "2e", 0.7756, 0.25, 0.9407]], "relaxed_in": "r²SCAN", "before_relaxation": {"source": "a calculated one from the Alexandria database", "space_group": "P6_3/m", "cell": {"a": 8.81, "c": 4.115}, "sites": [["Ba", "2c", "1/3", "2/3", 0.25], ["Fe", "6h", 0.0391, 0.1808, 0.25], ["As", "6h", 0.3405, 0.2685, 0.25]]}}, "notes_on_the_results": {"notes": ["The crystal's relaxation began in space group P6_3/m with 14 atoms in the primitive cell, and didn't keep that symmetry.", "Through its 9 As, Ba shares faces with 2 Ba and 3 Fe, edges with 6 Ba and 6 Fe, and corners with 15 Fe. Through its 4 As, each Fe shares a face with 1 Ba, edges with 2 Ba and 4 Fe, and corners with 5 Ba and 4 Fe (Fe–As–Fe 59 to 124°).", "Another structure of this formula, one from Alexandria in space group P2_1/m too but with its atoms arranged differently, lies 22 meV per atom above the crystal.", "The magnetic order is undecided, since an order that lay near or below parallel spins in rougher runs has no final run on this structure.", "Its electrons could fill whole bands, but these overlap the next by at least 1.38 eV."]}, "run_times": {"relaxation_and_ground_state": ["The learned potential PET-OMat, first guess at the structure, which DFT may not use (14 atoms): 6 s on 4 vCPUs (AMD EPYC).", "r²SCAN single point, 2 runs (14 atoms): 14 s (250 k-points, light settings) and 22 s (54 k-points, spin-polarised) on 4 vCPUs (AMD EPYC).", "r²SCAN single point, 25 runs (spin-polarised): from 10 s (14 atoms, 250 k-points, light settings) to 88 s (14 atoms, 432 k-points) on 16 vCPUs (AMD EPYC), summing to 17 min.", "r²SCAN relaxation, 7 runs (spin-polarised): from 29 s (14 atoms, 225 k-points, 6 steps) to 4.3 min (14 atoms, 225 k-points, 20 steps) on 16 vCPUs (AMD EPYC), summing to 11 min.", "r²SCAN single point with band energies (14 atoms, 432 k-points, bands at 258 k-points, spin-polarised): 79 s on 16 vCPUs (AMD EPYC).", "Together these used 8.0 vCPU-hours."]}}